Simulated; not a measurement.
{"formula": "Ni(VO)2(PO4)2·4H2O", "space_group": "I4/m", "property": "orbital make-up of the electronic states", "method": {"name": "r²SCAN+U (U = 2.4 eV on Ni and 1 eV on V), with Löwdin's projections of the states", "program": "our DFT code", "known_error": "In our tests on eleven compounds of Cr to Ni, VASP's U, which acts on other orbitals than our DFT code's, gave the d states 1 to 9 points more of the valence edge, in one made the lowest empty state another band's, and moved the d states' centre up by up to 0.4 eV and the anion's p down by up to 0.6 in the five where those were compared, while another choice of orbitals often changes a share by 10 to 60% of itself."}, "notes": ["Our DFT code projects the states on free atoms' orbitals, made orthogonal by Löwdin's method, and our own script averages over energy, so counts and shares are approximate.", "A shell's centre is the mean energy of the middle 80% of its filled states, over all its element's atoms, and its marks are the means around their 10% and 90% points. Its count includes its share of the bonds, so a formally empty shell has one too.", "What a shell has below the lowest energy that is counted, as in the 2s bands of N, O and F, is left out, so its count can be short.", "Energies are from the valence-band top, and states are counted down to −12 eV. A shell may have gaps between its marks, so its centre is a mean and needn't be a level. Weight in a distant band can pull a mark far out, and the centre too.", "The U lowers the filled states of the shell that it acts on and raises the empty ones, so these figures depend on its size.", "The shares of the highest filled and the lowest empty state are means over any states that are degenerate with them. Those within 0.3 eV can differ, since a flatter band nearby can outweigh that state.", "The rest of the states lies in shells that aren't named, such as most elements' outer s, or in no orbital, as between the atoms. Most metals' empty p shells aren't projected on, so their neighbours' counts and shares take in part of that weight.", "The remaining notes are on the crystal's structure and ground state.", "In our tests on oxides, the gap in r²SCAN with a U missed measured ones by 0.5 eV on average, and was about as often too wide as too narrow.", "r²SCAN+U can choose the wrong magnetic order, or give one to a crystal that really has none."], "caution": "The crystal's structure or ground state is in some doubt; see the notes after the results.", "structure": {"cell": {"a": 6.242, "c": 13.286}, "sites": [["Ni", "2a", 0, 0, 0], ["V", "4e", 0, 0, 0.2758], ["H", "16i", 0.1505, 0.3177, 0.4405], ["P", "4d", 0, 0.5, 0.25], ["O", "4e", 0, 0, 0.1551], ["O", "8h", 0.2005, 0.7407, 0], ["O", "16i", 0.0257, 0.3026, 0.3184]], "relaxed_in": "r²SCAN+U (U = 2.4 eV on Ni and 1 eV on V)", "starting_structure": "a calculated one from the Materials Project"}, "values": {"filled_shells": {"Ni 3d": {"electrons_per_atom": 8.2, "centre_eV": -3.21, "lower_mark_eV": -6.1, "upper_mark_eV": -1.8}, "V 3d": {"electrons_per_atom": 3.0, "centre_eV": -3.54, "lower_mark_eV": -6.7, "upper_mark_eV": -0.1}, "H 1s": {"electrons_per_atom": 0.4, "centre_eV": -8.11, "lower_mark_eV": -9.1, "upper_mark_eV": -5.1}, "P 3p": {"electrons_per_atom": 1.0, "centre_eV": -6.48, "lower_mark_eV": -7.5, "upper_mark_eV": -3.9}, "O 2p": {"electrons_per_atom": 5.0, "centre_eV": -4.42, "lower_mark_eV": -8.0, "upper_mark_eV": -2.1}}, "shares_within_0.3_eV_of_the_valence_band_top_percent": {"V 3d": 71, "O 2p": 26, "P 3p": 1, "the rest": 2}, "shares_within_0.3_eV_of_the_conduction_band_bottom_percent": {"V 3d": 71, "O 2p": 24, "the rest": 4}, "shares_of_the_highest_filled_state_percent": {"V 3d": 67, "O 2p": 32, "the rest": 1}, "shares_of_the_lowest_empty_state_percent": {"V 3d": 72, "O 2p": 22, "the rest": 6}, "other_spins_edge_below_the_valence_band_top_eV": 1.21, "other_spins_edge_above_the_conduction_band_bottom_eV": 0.74, "top_and_bottom_have_opposite_spins": false}, "ground_state": {"method": "r²SCAN+U", "program": "our DFT code", "energy_above_hull_meV_per_atom": 0, "magnetic_order": "ferromagnetic", "kind_of_order_is_decided_in_this_method": false}, "notes_on_the_results": {"notes": ["The remaining notes are on the crystal's structure and ground state.", "The magnetic order is undecided, since the lowest states are too close to rank with confidence.", "The gap depends on the order: in r²SCAN+U and on the same k-points, another state, with opposed spins and no net moment, has a gap that is 0.20 eV wider.", "The electrons with a U may settle in several states, and this is the lowest that a search found in this cell."]}, "run_times": {"this_property": ["Our DFT code, r²SCAN+U single point with density of states (27 atoms, 5×5×5 k-mesh, 10×10×10 k-mesh for the density of states, spin-polarised): 59 s on 16 vCPUs (AMD EPYC)."]}}